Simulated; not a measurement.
{"formula": "BeGeAs2", "space_group": "I-42d", "property": "infrared spectrum", "method": {"name": "r²SCAN, from the harmonic vibrations at Γ and the Born charges", "program": "dft", "known_error": "In our tests of r²SCAN on 200 measured infrared and Raman lines of 41 crystals, half of the frequencies were within 1.6% and nine in ten within 7%, soft ones worst, but no intensity was compared with a measurement."}, "notes": ["By symmetry, the optical modes are A1 + 3B1, seen in Raman spectra alone; 3B2 + 6E, seen in both Raman and infrared spectra; and 2A2, seen in neither.", "The lines are at their harmonic, transverse frequencies. Stability away from Γ wasn't calculated. Only some are described one by one, mostly the strongest. Intensities are areas, averaged over directions and for a mole of the formula as it's written. A relative one has the largest as 100, and is null where symmetry forbids the line. Brackets give the direction of the field that is absorbed. Only the main shares of the kinetic energy are given. A line with no motion named may still stretch bonds."], "values": {"infrared_active_lines": 9, "strongest_line_cm-1": 516, "its_intensity_km_per_mol": 228, "total_intensity_km_per_mol": 616, "highest_polar_longitudinal_frequency_cm-1": 546, "lines": [{"frequency_cm-1": 106, "symmetry": "E (⊥ c)", "relative_intensity": 0, "raman_active": true, "kinetic_energy": "As 59%, Ge 40%"}, {"frequency_cm-1": 149, "symmetry": "B2 (∥ c)", "relative_intensity": 10, "raman_active": true, "kinetic_energy": "As 68%, Ge 25%"}, {"frequency_cm-1": 149, "symmetry": "E (⊥ c)", "relative_intensity": 7, "raman_active": true, "kinetic_energy": "As 85%"}, {"frequency_cm-1": 274, "symmetry": "B2 (∥ c)", "relative_intensity": 13, "raman_active": true, "kinetic_energy": "As 56%, Ge 43%"}, {"frequency_cm-1": 276, "symmetry": "E (⊥ c)", "relative_intensity": 39, "raman_active": true, "kinetic_energy": "Ge 59%, As 40%"}, {"frequency_cm-1": 480, "symmetry": "E (⊥ c)", "relative_intensity": 27, "raman_active": true, "kinetic_energy": "Be 96%", "motion": "stretches Be–As"}, {"frequency_cm-1": 516, "symmetry": "E (⊥ c)", "relative_intensity": 100, "raman_active": true, "kinetic_energy": "Be 91%", "motion": "stretches Be–As"}, {"frequency_cm-1": 537, "symmetry": "B2 (∥ c)", "relative_intensity": 73, "raman_active": true, "kinetic_energy": "Be 89%", "motion": "stretches Be–As"}, {"frequency_cm-1": 543, "symmetry": "B1", "relative_intensity": null, "raman_active": true, "kinetic_energy": "Be 96%", "motion": "stretches Be–As"}], "all_absorbing_lines_cm-1": [106, 149, 149, 264, 274, 276, 480, 516, 537], "their_relative_intensities": [0, 10, 7, 1, 13, 39, 27, 100, 73]}, "structure": {"cell": {"a": 5.399, "c": 10.85}, "sites": [["Be", "4a", 0, 0, 0], ["Ge", "4b", 0, 0, 0.5], ["As", "8d", 0.2217, 0.25, 0.125]], "relaxed_in": "r²SCAN", "starting_structure": "a calculated one from the Materials Project"}, "ground_state": {"method": "r²SCAN", "program": "dft", "energy_above_hull_meV_per_atom": 0, "magnetic_order": "none"}, "notes_on_the_results": {"notes": ["The Born charges, as means over directions and each element's atoms, are 0.98 for Be, 1.75 for Ge and −1.36 for As.", "The remaining notes are on the crystal's structure and ground state.", "At its size, the gap in r²SCAN is typically 20 to 40% too narrow, by our tests, and can be under half the real one."]}, "run_times": {"this_property": ["r²SCAN DFPT Γ-point phonons, permittivity and Born charges with their ground state (8 atoms, 147 k-points, 1,560-point k-mesh for the field's response in a reduced basis): 14 min on 16 vCPUs (AMD EPYC)."]}}